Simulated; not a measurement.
{"material": "amorphous Al₄₆La₃₆Hf₁₈ oxide", "nominal_atomic_percent": {"Al": 17.76, "Hf": 6.95, "La": 13.9, "O": 61.39}, "how_its_cells_were_made": "The learned potential PET-MAD-S 1.6 cooled 6 melts of about 101 atoms (starting temperature 3500 to 4000 K) at 78 to 89 K/ps, with its pressure corrected to DFT's, to 45% of their starting temperature, and then to 300 K in a few ps. VASP, in r²SCAN+rVV10 without spin, then relaxed each glass's atoms and volume at 0 K. Springs kept the hot anions from pairing. So fast a quench leaves more disorder than a real glass has, and the composition may really crystallise or unmix.", "cell": "Number 1 of 6. One cell's values scatter about the glass's.", "atoms_in_the_cell": {"Al": 18, "Hf": 7, "La": 14, "O": 62}, "structure": {"method": "A learned potential's quench, last relaxed in r²SCAN+rVV10 by our DFT code.", "cubic_cell_side_angstrom": 11.141, "positions_angstrom": {"Al": [[1.52, 2.37, 5.26], [10.56, 0.44, 7.68], [1.37, 8.16, 3.63], [3.56, 4.24, 3.83], [1.84, 10.74, 6.06], [1.16, 10.32, 9.69], [3.87, 3.96, 0.76], [9.62, 2.82, 6.47], [1.42, 1.93, 0.15], [3.84, 10.33, 8.22], [3.99, 7.28, 5.29], [8.31, 4.77, 2.13], [2.49, 9.12, 1.08], [2.33, 1.72, 8.31], [2.22, 6.11, 1.4], [8.1, 0.51, 5.49], [0.11, 7.7, 10.8], [7.95, 0.77, 10.73]], "Hf": [[1.14, 4.76, 9.89], [9.36, 3.22, 9.97], [9.15, 8.9, 9.46], [9.83, 8.89, 5.75], [9.12, 6.03, 7.85], [7.06, 5.68, 10.51], [6.48, 9.86, 3.9]], "La": [[4.73, 1.29, 5.81], [3.01, 0.65, 2.54], [6.41, 8.41, 6.98], [5.74, 2.86, 9.24], [6.44, 2.29, 2.38], [1.41, 7.6, 7.21], [5.78, 9.75, 0.12], [9.05, 7.88, 2.42], [10.02, 1.36, 2.56], [0.02, 5.22, 4.63], [3.99, 7.13, 9.71], [6.98, 4.47, 5.51], [5.53, 6.66, 2.34], [3.48, 4.71, 7.22]], "O": [[5.15, 9.35, 8.87], [5.58, 3.86, 0.47], [5.35, 8.21, 4.59], [5.34, 5.27, 9.28], [9.31, 4.53, 6.4], [3.59, 4.98, 2.23], [2.47, 8.02, 4.97], [9.35, 1.47, 0.31], [8.69, 8.76, 7.51], [1.16, 0.67, 7.35], [6.6, 10.78, 5.91], [1.66, 5.53, 6.16], [9.78, 8.41, 0.26], [0.9, 1.06, 1.57], [4.3, 5.57, 4.79], [8.46, 4.26, 0.32], [5.19, 0.18, 3.47], [6.72, 8.9, 2.18], [2.38, 9.49, 8.74], [0.24, 3.18, 10.88], [7.61, 6.29, 1.33], [3.25, 7.54, 1.05], [10.05, 2.1, 8.03], [9.55, 11.04, 6.28], [6.71, 4.73, 3.14], [5.47, 3.26, 6.91], [2.16, 6.08, 8.78], [7.77, 1.93, 9.45], [1.91, 9.51, 2.66], [0.73, 6.23, 0.29], [1.39, 6.54, 2.9], [10.32, 7.01, 6.38], [3.53, 10.4, 6.47], [0.56, 9.58, 6.19], [9.45, 5.72, 3.11], [7.93, 4.48, 8.96], [2.69, 2.51, 6.58], [10.79, 7.62, 9.1], [1.63, 0.87, 9.89], [4.01, 0.96, 8.45], [1.94, 0.72, 4.7], [4.6, 2.81, 3.89], [8.14, 8.78, 4.66], [2.86, 5.11, 11.09], [8.05, 0.24, 3.7], [10.62, 10.42, 9.03], [7.88, 10.25, 10.18], [3.04, 2.43, 0.78], [2.35, 3.35, 9.02], [8.07, 7.09, 9.45], [1.19, 9.11, 11.02], [6.47, 0.85, 0.54], [10.46, 4.83, 9.01], [10.92, 2.62, 5.28], [5.76, 7.23, 11.12], [8.07, 2.22, 5.8], [7.38, 6.33, 6.77], [8.65, 3.07, 2.72], [3.64, 10.35, 0.71], [1.96, 3.58, 4.06], [4.17, 7.21, 7.04], [10.78, 8.37, 3.97]]}}, "density": {"method": "The volume that VASP's r²SCAN+rVV10 gave after the learned potential's quench.", "known_error": "It was 4% from the measured density (root mean square) in 45 oxide glasses and dense films.", "g_per_cm3": 5.61}, "thermal_conductivity": {"method": "Calculated by the harmonic theory of Allen and Feldman, in r²SCAN+rVV10 without spin, by our plane-wave PAW DFT code. That relaxed the cell's atoms again at its volume, to 0.003 eV/Å, and found its force constants by perturbation theory, at 500 eV and Γ. They were interpolated to 4×4×4 wavevectors, with the long-ranged forces of the Born charges. A mode's diffusivity sums its couplings to the others by the heat flux, and we gave that sum's delta function a Gaussian's standard deviation of 1.1 meV, which is four spacings of the lower half of the modes. The modes have Bose–Einstein statistics, and the structure is frozen at every temperature. Anharmonicity, the long free paths of sound waves, any electrons' heat and a film's interfaces are left out.", "known_error": "It usually reads low, and it failed its check on films. For about 55 bulk oxide glasses at room temperature, it gave a median 0.8 of the measured value, and 0.65 to 1.1 for eight in ten. About a quarter of those were measured as diffusivities, which we multiplied by our own heat capacities. For 19 oxide and nitride films the median was 0.8 too, but that range was 0.5 to 1.6, and it predicted the changes between one laboratory's films no better than assuming none. In–Zn and In–Ga–Zn oxides read 0.45 to 0.75, and no oxide of Hf or Zr could be checked. Other temperatures are nearly unchecked, and the cold values can be much lower still, as Si₃N₄'s was at 100 K.", "at_300_k_w_per_m_k": 0.8, "along_x_y_and_z_at_300_k_w_per_m_k": [0.798, 0.83, 0.772], "by_temperature_w_per_m_k": {"100 K": 0.383, "150 K": 0.539, "200 K": 0.655, "250 K": 0.739, "300 K": 0.8, "400 K": 0.877, "500 K": 0.92, "600 K": 0.947}}, "dielectric_response": {"method": "Perturbation theory in r²SCAN+rVV10 by our DFT code, on a shifted 2×2×2 mesh, with the ions' part from the harmonic modes at Γ. One soft mode can dominate that part in a cell.", "known_error": "These weren't themselves checked against measurements. In 356 oxide cells both constants were a median 2% above those of a method in VASP, whose static constant erred by about 25% against measured oxides. That one was 1.6 to 1.8 times too high for five of nine films with much La or Zr, and only 0.4 to 0.6 of the four highest measured constants, those of Nb₂O₅, SrTa₂O₆, LaLuO₃ and a bismuth borate.", "electronic_dielectric_constant": 3.59, "static_dielectric_constant": 15.8, "mean_born_charges_e": {"Al": 2.73, "Hf": 4.78, "La": 4.04, "O": -2.24}}, "run_times": ["r²SCAN+rVV10 relaxation, perturbation theory with a field and Allen–Feldman sums in our DFT code (101 atoms): 602 s on 16 vCPUs (AMD EPYC)."]}